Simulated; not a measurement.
{"material": "amorphous Ga₀.₆Zr₀.₄O₁.₇ on GaN", "family": "amorphous insulators on GaN and silicon carbide", "design": {"channel": "GaN", "host": "Ga", "guest": "Zr", "share": 0.4, "nitrogen": 0}, "what": "one periodic stack of amorphous Ga₀.₆Zr₀.₄O₁.₇ and GaN(0001), with two interfaces", "formula": "Ga146Zr17H18N120O82", "method": "Quenched from the melt with the learned potential PET-MAD, and partly relaxed in r²SCAN with the channel's inner planes held. The barriers use this stack's line-up, HSE06 edges for the channel, and dielectric-dependent PBE0 edges for the vibrating glass. The channel is two mirrored halves, whose backs are capped with hydrogen and face each other across a gap.", "check_against_measurements": {"summary": "Barriers for holes were compared with 18 photoemission values from three groups, mostly of simple oxides on GaN. A change of insulator within one group's values was 0.63 eV off, against 1.03 eV for predicting no change, but among the metal oxides alone it was hardly better than predicting no change. Barriers for electrons failed the same check (1.6 eV off, no better than no change), and oxynitrides, the interface's own dipole and the other properties are unchecked.", "properties": {"barrier for holes": {"bar": "missed, with an error in a change of 0.63 eV, where 0.5 was allowed and predicting no change gives 1.03", "least_change_taken_as_resolved": "0.65 eV"}}, "failed": {"barrier for electrons": "an error in a change of 1.63 eV, against a bar of 0.50 and 1.60 for predicting no change"}}, "known_limit": "Against 12 measured cases on GaN and SiC, ten of this method's conduction edges were within about 0.8 eV, as often high as low. MgO's was about 3 eV too low, and that of an oxide of Al and Ti 1.5 eV too high. So a change in the barrier for electrons between insulators was no better than predicting none.", "caveats": ["By our own rule, a cell is partly crystallised if its cations' strongest Bragg peak is over half a perfect crystal's. Glassy ones have 0.15 to 0.4 of it, and some lie between.", "The hybrid's gaps of these glasses can miss those of real films by about 2 eV either way. Silica's is 9.9 eV against a measured 8.9 (Afanas'ev and Stesmans, 2000), and MgO's barriers on GaN are 2.3 eV for holes and 0.1 for electrons, against a measured 1.2 and 2.8 (Supardan and colleagues, 2019)."], "against_photoemission": "This very pair wasn't compared. In the check's Ga₂O₃ on GaN, the insulator's conduction edge over the channel's valence edge is 0.38 eV below one group's measured value, and the barrier for holes is within 0.1 eV of one group's measured value. This design may miss by another amount.", "quench_ps": 14.1, "partly_crystallised": false, "strongest_bragg_peak_of_the_cations": 0.341, "barriers_ev": {"electrons": 1.088, "holes": 1.047}, "r2scan_gap_at_one_k_point_ev": 2.399, "largest_force_left_ev_angstrom": 0.116, "structure_from_learned_potential": {"lattice_angstrom": [[9.567, 5.524, 0.0], [-9.567, 5.524, 0.0], [0.0, 0.0, 46.315]], "sites_fractional": [["Ga", 0.0019, 0.4989, 0.6061], ["Ga", 0.1594, 0.8309, 0.6052], ["Ga", 0.9991, 0.001, 0.6035], ["Ga", 0.167, 0.3368, 0.6057], ["Ga", 0.3361, 0.6742, 0.6049], ["Ga", 0.33, 0.1699, 0.6064], ["Ga", 0.4951, 0.4993, 0.6063], ["Ga", 0.6639, 0.8308, 0.6056], ["Ga", 0.4921, 0.998, 0.6054], ["Ga", 0.6644, 0.3314, 0.6074], ["Ga", 0.8267, 0.6619, 0.6063], ["Ga", 0.8286, 0.1653, 0.6033], ["N", 0.1649, 0.6678, 0.5916], ["N", 0.3258, 0.9998, 0.5924], ["N", 0.1655, 0.1702, 0.5913], ["N", 0.3336, 0.5048, 0.5917], ["N", 0.5014, 0.838, 0.5913], ["N", 0.4993, 0.3331, 0.5928], ["N", 0.6625, 0.6626, 0.592], ["N", 0.8313, 0.9996, 0.5909], ["N", 0.6602, 0.1656, 0.592], ["N", 0.8323, 0.4958, 0.5927], ["N", 0.9927, 0.8292, 0.5917], ["N", 0.9981, 0.3326, 0.5921], ["Ga", 0.1665, 0.6669, 0.5496], ["Ga", 0.3322, 0.0003, 0.55], ["Ga", 0.1669, 0.1676, 0.5495], ["Ga", 0.3338, 0.5008, 0.5498], ["Ga", 0.5006, 0.8341, 0.5495], ["Ga", 0.5003, 0.3334, 0.5503], ["Ga", 0.6662, 0.6659, 0.5499], ["Ga", 0.8329, 0.9995, 0.5493], ["Ga", 0.6654, 0.1668, 0.5497], ["Ga", 0.8332, 0.499, 0.5503], ["Ga", 0.9987, 0.8321, 0.5496], ["Ga", 0.0003, 0.3337, 0.5497], ["N", 0.0, 0.5, 0.5359], ["N", 0.1667, 0.8333, 0.5359], ["N", 0.0, 0.0, 0.5359], ["N", 0.1667, 0.3333, 0.5359], ["N", 0.3333, 0.6667, 0.5359], ["N", 0.3333, 0.1667, 0.5359], ["N", 0.5, 0.5, 0.5359], ["N", 0.6667, 0.8333, 0.5359], ["N", 0.5, 0.0, 0.5359], ["N", 0.6667, 0.3333, 0.5359], ["N", 0.8333, 0.6667, 0.5359], ["N", 0.8333, 0.1667, 0.5359], ["Ga", 0.0, 0.5, 0.4936], ["Ga", 0.1667, 0.8333, 0.4936], ["Ga", 0.0, 0.0, 0.4936], ["Ga", 0.1667, 0.3333, 0.4936], ["Ga", 0.3333, 0.6667, 0.4936], ["Ga", 0.3333, 0.1667, 0.4936], ["Ga", 0.5, 0.5, 0.4936], ["Ga", 0.6667, 0.8333, 0.4936], ["Ga", 0.5, 0.0, 0.4936], ["Ga", 0.6667, 0.3333, 0.4936], ["Ga", 0.8333, 0.6667, 0.4936], ["Ga", 0.8333, 0.1667, 0.4936], ["N", 0.1667, 0.6667, 0.4798], ["N", 0.3333, 1.0, 0.4798], ["N", 0.1667, 0.1667, 0.4798], ["N", 0.3333, 0.5, 0.4798], ["N", 0.5, 0.8333, 0.4798], ["N", 0.5, 0.3333, 0.4798], ["N", 0.6667, 0.6667, 0.4798], ["N", 0.8333, 1.0, 0.4798], ["N", 0.6667, 0.1667, 0.4798], ["N", 0.8333, 0.5, 0.4798], ["N", 0.0, 0.8333, 0.4798], ["N", 1.0, 0.3333, 0.4798], ["Ga", 0.1667, 0.6667, 0.4376], ["Ga", 0.3333, 1.0, 0.4376], ["Ga", 0.1667, 0.1667, 0.4376], ["Ga", 0.3333, 0.5, 0.4376], ["Ga", 0.5, 0.8333, 0.4376], ["Ga", 0.5, 0.3333, 0.4376], ["Ga", 0.6667, 0.6667, 0.4376], ["Ga", 0.8333, 1.0, 0.4376], ["Ga", 0.6667, 0.1667, 0.4376], ["Ga", 0.8333, 0.5, 0.4376], ["Ga", 0.0, 0.8333, 0.4376], ["Ga", 1.0, 0.3333, 0.4376], ["N", 0.0, 0.5, 0.4237], ["N", 0.1667, 0.8333, 0.4237], ["N", 0.0, 0.0, 0.4237], ["N", 0.1667, 0.3333, 0.4237], ["N", 0.3333, 0.6667, 0.4237], ["N", 0.3333, 0.1667, 0.4237], ["N", 0.5, 0.5, 0.4237], ["N", 0.6667, 0.8333, 0.4237], ["N", 0.5, 0.0, 0.4237], ["N", 0.6667, 0.3333, 0.4237], ["N", 0.8333, 0.6667, 0.4237], ["N", 0.8333, 0.1667, 0.4237], ["Ga", 0.0, 0.5, 0.3815], ["Ga", 0.1667, 0.8333, 0.3815], ["Ga", 0.0, 0.0, 0.3815], ["Ga", 0.1667, 0.3333, 0.3815], ["Ga", 0.3333, 0.6667, 0.3815], ["Ga", 0.3333, 0.1667, 0.3815], ["Ga", 0.5, 0.5, 0.3815], ["Ga", 0.6667, 0.8333, 0.3815], ["Ga", 0.5, 0.0, 0.3815], ["Ga", 0.6667, 0.3333, 0.3815], ["Ga", 0.8333, 0.6667, 0.3815], ["Ga", 0.8333, 0.1667, 0.3815], ["N", 0.1667, 0.6667, 0.3677], ["N", 0.3333, 1.0, 0.3677], ["N", 0.1667, 0.1667, 0.3677], ["N", 0.3333, 0.5, 0.3677], ["N", 0.5, 0.8333, 0.3677], ["N", 0.5, 0.3333, 0.3677], ["N", 0.6667, 0.6667, 0.3677], ["N", 0.8333, 1.0, 0.3677], ["N", 0.6667, 0.1667, 0.3677], ["N", 0.8333, 0.5, 0.3677], ["N", 0.0, 0.8333, 0.3677], ["N", 1.0, 0.3333, 0.3677], ["H", 0.3333, 1.0, 0.3456], ["H", 0.1667, 0.1667, 0.3456], ["H", 0.3333, 0.5, 0.3456], ["H", 0.5, 0.8333, 0.3456], ["H", 0.6667, 0.6667, 0.3456], ["H", 0.6667, 0.1667, 0.3456], ["H", 0.8333, 0.5, 0.3456], ["H", 0.0, 0.8333, 0.3456], ["H", 1.0, 0.3333, 0.3456], ["Ga", 0.0022, 0.5027, 0.0027], ["Ga", 0.1683, 0.8349, 0.9996], ["Ga", 0.9989, 0.0035, 0.0002], ["Ga", 0.168, 0.3323, 0.0005], ["Ga", 0.3297, 0.6658, 0.9988], ["Ga", 0.3288, 0.1649, 0.0006], ["Ga", 0.5012, 0.5041, 0.9991], ["Ga", 0.6681, 0.8344, 0.9986], ["Ga", 0.4988, 0.0037, 0.9993], ["Ga", 0.6607, 0.3297, 0.0036], ["Ga", 0.83, 0.6669, 0.9989], ["Ga", 0.83, 0.1698, 0.0012], ["N", 0.1683, 0.6698, 0.0146], ["N", 0.3321, 0.9999, 0.0145], ["N", 0.1643, 0.1657, 0.0151], ["N", 0.3337, 0.5028, 0.0137], ["N", 0.499, 0.8338, 0.0115], ["N", 0.4946, 0.3346, 0.0138], ["N", 0.6675, 0.6692, 0.0138], ["N", 0.831, 0.0016, 0.014], ["N", 0.6632, 0.1649, 0.0157], ["N", 0.8316, 0.5013, 0.0143], ["N", 0.9986, 0.8335, 0.012], ["N", 0.0007, 0.3341, 0.0139], ["Ga", 0.1679, 0.6678, 0.0563], ["Ga", 0.3335, 0.9999, 0.056], ["Ga", 0.1664, 0.1663, 0.0564], ["Ga", 0.3338, 0.5008, 0.0557], ["Ga", 0.5002, 0.8335, 0.0549], ["Ga", 0.4981, 0.3336, 0.0561], ["Ga", 0.667, 0.6672, 0.0557], ["Ga", 0.8329, 0.9999, 0.0559], ["Ga", 0.6661, 0.1658, 0.0569], ["Ga", 0.8333, 0.5009, 0.0563], ["Ga", 0.0, 0.8333, 0.0552], ["Ga", 0.0006, 0.333, 0.0562], ["N", 0.0, 0.5, 0.0699], ["N", 0.1667, 0.8333, 0.0699], ["N", 0.0, 0.0, 0.0699], ["N", 0.1667, 0.3333, 0.0699], ["N", 0.3333, 0.6667, 0.0699], ["N", 0.3333, 0.1667, 0.0699], ["N", 0.5, 0.5, 0.0699], ["N", 0.6667, 0.8333, 0.0699], ["N", 0.5, 0.0, 0.0699], ["N", 0.6667, 0.3333, 0.0699], ["N", 0.8333, 0.6667, 0.0699], ["N", 0.8333, 0.1667, 0.0699], ["Ga", 0.0, 0.5, 0.1122], ["Ga", 0.1667, 0.8333, 0.1122], ["Ga", 0.0, 0.0, 0.1122], ["Ga", 0.1667, 0.3333, 0.1122], ["Ga", 0.3333, 0.6667, 0.1122], ["Ga", 0.3333, 0.1667, 0.1122], ["Ga", 0.5, 0.5, 0.1122], ["Ga", 0.6667, 0.8333, 0.1122], ["Ga", 0.5, 0.0, 0.1122], ["Ga", 0.6667, 0.3333, 0.1122], ["Ga", 0.8333, 0.6667, 0.1122], ["Ga", 0.8333, 0.1667, 0.1122], ["N", 0.1667, 0.6667, 0.126], ["N", 0.3333, 1.0, 0.126], ["N", 0.1667, 0.1667, 0.126], ["N", 0.3333, 0.5, 0.126], ["N", 0.5, 0.8333, 0.126], ["N", 0.5, 0.3333, 0.126], ["N", 0.6667, 0.6667, 0.126], ["N", 0.8333, 1.0, 0.126], ["N", 0.6667, 0.1667, 0.126], ["N", 0.8333, 0.5, 0.126], ["N", 0.0, 0.8333, 0.126], ["N", 1.0, 0.3333, 0.126], ["Ga", 0.1667, 0.6667, 0.1682], ["Ga", 0.3333, 1.0, 0.1682], ["Ga", 0.1667, 0.1667, 0.1682], ["Ga", 0.3333, 0.5, 0.1682], ["Ga", 0.5, 0.8333, 0.1682], ["Ga", 0.5, 0.3333, 0.1682], ["Ga", 0.6667, 0.6667, 0.1682], ["Ga", 0.8333, 1.0, 0.1682], ["Ga", 0.6667, 0.1667, 0.1682], ["Ga", 0.8333, 0.5, 0.1682], ["Ga", 0.0, 0.8333, 0.1682], ["Ga", 1.0, 0.3333, 0.1682], ["N", 0.0, 0.5, 0.182], ["N", 0.1667, 0.8333, 0.182], ["N", 0.0, 0.0, 0.182], ["N", 0.1667, 0.3333, 0.182], ["N", 0.3333, 0.6667, 0.182], ["N", 0.3333, 0.1667, 0.182], ["N", 0.5, 0.5, 0.182], ["N", 0.6667, 0.8333, 0.182], ["N", 0.5, 0.0, 0.182], ["N", 0.6667, 0.3333, 0.182], ["N", 0.8333, 0.6667, 0.182], ["N", 0.8333, 0.1667, 0.182], ["Ga", 0.0, 0.5, 0.2243], ["Ga", 0.1667, 0.8333, 0.2243], ["Ga", 0.0, 0.0, 0.2243], ["Ga", 0.1667, 0.3333, 0.2243], ["Ga", 0.3333, 0.6667, 0.2243], ["Ga", 0.3333, 0.1667, 0.2243], ["Ga", 0.5, 0.5, 0.2243], ["Ga", 0.6667, 0.8333, 0.2243], ["Ga", 0.5, 0.0, 0.2243], ["Ga", 0.6667, 0.3333, 0.2243], ["Ga", 0.8333, 0.6667, 0.2243], ["Ga", 0.8333, 0.1667, 0.2243], ["N", 0.1667, 0.6667, 0.2381], ["N", 0.3333, 1.0, 0.2381], ["N", 0.1667, 0.1667, 0.2381], ["N", 0.3333, 0.5, 0.2381], ["N", 0.5, 0.8333, 0.2381], ["N", 0.5, 0.3333, 0.2381], ["N", 0.6667, 0.6667, 0.2381], ["N", 0.8333, 1.0, 0.2381], ["N", 0.6667, 0.1667, 0.2381], ["N", 0.8333, 0.5, 0.2381], ["N", 0.0, 0.8333, 0.2381], ["N", 1.0, 0.3333, 0.2381], ["H", 0.3333, 1.0, 0.2601], ["H", 0.1667, 0.1667, 0.2601], ["H", 0.3333, 0.5, 0.2601], ["H", 0.5, 0.8333, 0.2601], ["H", 0.6667, 0.6667, 0.2601], ["H", 0.6667, 0.1667, 0.2601], ["H", 0.8333, 0.5, 0.2601], ["H", 0.0, 0.8333, 0.2601], ["H", 1.0, 0.3333, 0.2601], ["Zr", 0.1674, 0.0101, 0.6701], ["O", 0.6773, 0.0086, 0.7508], ["O", 0.8843, 0.5215, 0.8546], ["O", 0.4338, 0.7113, 0.7403], ["Zr", 0.6491, 0.1356, 0.669], ["O", 0.9544, 0.8753, 0.7644], ["O", 0.085, 0.3399, 0.7898], ["O", 0.8045, 0.1688, 0.9617], ["O", 0.2948, 0.3052, 0.9135], ["O", 0.2959, 0.1303, 0.9617], ["Zr", 0.3341, 0.4967, 0.9343], ["Ga", 0.3019, 0.3391, 0.6708], ["O", 0.5509, 0.0466, 0.8547], ["O", 0.5246, 0.1177, 0.8014], ["Ga", 0.153, 0.6612, 0.9413], ["O", 0.5309, 0.3318, 0.8555], ["Ga", 0.0603, 0.5632, 0.8382], ["O", 0.1891, 0.3757, 0.6446], ["Ga", 0.6613, 0.911, 0.7151], ["O", 0.7496, 0.6068, 0.8916], ["O", 0.1289, 0.8256, 0.6459], ["O", 0.196, 0.7503, 0.8489], ["O", 0.3479, 0.8882, 0.9083], ["Ga", 0.9893, 0.6504, 0.6608], ["O", 0.6639, 0.8279, 0.7861], ["Ga", 0.3301, 0.0004, 0.9409], ["O", 0.7104, 0.7981, 0.8479], ["O", 0.0013, 0.9128, 0.7], ["O", 0.3061, 0.2587, 0.8022], ["O", 0.0009, 0.5274, 0.9631], ["Ga", 0.8313, 0.9895, 0.6555], ["O", 0.9527, 0.6274, 0.6994], ["Ga", 0.2771, 0.965, 0.7358], ["O", 0.035, 0.5784, 0.7985], ["Zr", 0.8792, 0.9434, 0.8684], ["Ga", 0.0038, 0.4323, 0.7734], ["O", 0.818, 0.2492, 0.8219], ["O", 0.2236, 0.6867, 0.6904], ["O", 0.2865, 0.482, 0.6928], ["Ga", 0.2998, 0.5323, 0.7313], ["O", 0.2108, 0.9105, 0.7991], ["O", 0.657, 0.2053, 0.7085], ["O", 0.3001, 0.3796, 0.7483], ["Ga", 0.8256, 0.4837, 0.9504], ["O", 0.808, 0.3906, 0.9166], ["O", 0.8551, 0.6085, 0.7587], ["Zr", 0.6476, 0.2407, 0.8318], ["O", 0.1967, 0.327, 0.9618], ["O", 0.5626, 0.3222, 0.7526], ["O", 0.0323, 0.5186, 0.6466], ["Ga", 0.5091, 0.8442, 0.7683], ["O", 0.9644, 0.0752, 0.8007], ["Ga", 0.105, 0.65, 0.7206], ["O", 0.2945, 0.6371, 0.9585], ["O", 0.4432, 0.8072, 0.8086], ["Zr", 0.8338, 0.0329, 0.9363], ["O", 0.4472, 0.339, 0.6952], ["Zr", 0.8684, 0.7398, 0.7253], ["Zr", 0.1528, 0.1998, 0.775], ["Ga", 0.5752, 0.7494, 0.8198], ["O", 0.6829, 0.4321, 0.8113], ["O", 0.7009, 0.843, 0.9588], ["O", 0.5296, 0.5627, 0.8273], ["O", 0.2964, 0.964, 0.6947], ["Zr", 0.3706, 0.2073, 0.886], ["O", 0.7558, 0.8372, 0.7318], ["Ga", 0.5212, 0.0173, 0.8933], ["O", 0.9634, 0.1459, 0.8573], ["O", 0.7846, 0.8744, 0.9067], ["O", 0.8757, 0.7192, 0.8187], ["O", 0.8073, 0.6378, 0.9581], ["Ga", 0.1633, 0.1593, 0.9403], ["O", 0.8258, 0.0455, 0.6929], ["Ga", 0.8796, 0.5425, 0.8934], ["O", 0.9966, 0.0033, 0.6436], ["Zr", 0.1692, 0.8597, 0.8828], ["O", 0.6826, 0.831, 0.6443], ["O", 0.5471, 0.9291, 0.6897], ["O", 0.6583, 0.3125, 0.6491], ["Zr", 0.6727, 0.6801, 0.9283], ["O", 0.4981, 0.0391, 0.9603], ["O", 0.1234, 0.7916, 0.744], ["Ga", 0.6566, 0.189, 0.9396], ["O", 0.0143, 0.1475, 0.9115], ["Ga", 0.9718, 0.231, 0.8217], ["O", 0.2136, 0.0333, 0.9115], ["O", 0.1773, 0.4783, 0.9082], ["Ga", 0.368, 0.8487, 0.6728], ["O", 0.3035, 0.1763, 0.6457], ["O", 0.4982, 0.617, 0.9085], ["O", 0.0575, 0.6739, 0.9085], ["Ga", 0.8394, 0.9569, 0.7694], ["O", 0.2631, 0.1214, 0.7451], ["O", 0.4891, 0.481, 0.6465], ["Zr", 0.6303, 0.4728, 0.6717], ["O", 0.2788, 0.3054, 0.8601], ["O", 0.3087, 0.0341, 0.8583], ["Ga", 0.2088, 0.5414, 0.6636], ["Ga", 0.7238, 0.4442, 0.773], ["O", 0.1165, 0.512, 0.7406], ["O", 0.8046, 0.1417, 0.6432], ["Ga", 0.4105, 0.3716, 0.8304], ["Zr", 0.6204, 0.1619, 0.7501], ["O", 0.9783, 0.1202, 0.7462], ["O", 0.0028, 0.8693, 0.8695], ["O", 0.6829, 0.0677, 0.9136], ["O", 0.3419, 0.7028, 0.6442], ["O", 0.9959, 0.0323, 0.9609], ["Zr", 0.126, 0.3175, 0.882], ["O", 0.6967, 0.5998, 0.7037], ["O", 0.5133, 0.541, 0.96], ["O", 0.434, 0.974, 0.7518], ["O", 0.1579, 0.1764, 0.69], ["O", 0.4715, 0.0053, 0.6456], ["Ga", 0.9936, 0.0769, 0.71], ["Zr", 0.0167, 0.7638, 0.7876], ["Zr", 0.7288, 0.5923, 0.8438], ["O", 0.0835, 0.4148, 0.8481], ["O", 0.1951, 0.8312, 0.9599], ["O", 0.668, 0.3308, 0.9641], ["Zr", 0.3643, 0.9385, 0.8237], ["Ga", 0.4038, 0.3018, 0.7338], ["O", 0.8178, 0.6179, 0.6459], ["O", 0.8107, 0.3339, 0.7651], ["O", 0.5081, 0.1728, 0.9104]]}, "structure_after_r2scan": {"lattice_angstrom": [[9.567, 5.524, 0.0], [-9.567, 5.524, 0.0], [0.0, 0.0, 46.315]], "sites_fractional": [["Ga", 0.004, 0.4989, 0.6061], ["Ga", 0.1612, 0.8306, 0.6051], ["Ga", 0.0008, 0.0006, 0.6038], ["Ga", 0.1686, 0.3361, 0.6059], ["Ga", 0.3379, 0.6736, 0.6049], ["Ga", 0.3318, 0.1693, 0.6064], ["Ga", 0.497, 0.4989, 0.6065], ["Ga", 0.666, 0.8303, 0.6057], ["Ga", 0.4941, 0.9978, 0.6055], ["Ga", 0.666, 0.3307, 0.6075], ["Ga", 0.8286, 0.6615, 0.6063], ["Ga", 0.83, 0.1648, 0.6037], ["N", 0.1669, 0.6678, 0.5915], ["N", 0.3277, 0.9994, 0.5924], ["N", 0.1671, 0.1699, 0.5914], ["N", 0.3351, 0.5042, 0.5917], ["N", 0.5034, 0.8378, 0.5914], ["N", 0.501, 0.3328, 0.5928], ["N", 0.6643, 0.6621, 0.5921], ["N", 0.8332, 0.9998, 0.591], ["N", 0.662, 0.1652, 0.5921], ["N", 0.834, 0.4954, 0.5928], ["N", 0.9943, 0.829, 0.5917], ["N", 0.9995, 0.332, 0.5922], ["Ga", 0.1667, 0.6668, 0.5496], ["Ga", 0.3324, 0.0001, 0.55], ["Ga", 0.1671, 0.1676, 0.5496], ["Ga", 0.3341, 0.5008, 0.5498], ["Ga", 0.5008, 0.8342, 0.5496], ["Ga", 0.5005, 0.3334, 0.5504], ["Ga", 0.6663, 0.6658, 0.55], ["Ga", 0.8331, 0.9996, 0.5494], ["Ga", 0.6656, 0.1668, 0.5498], ["Ga", 0.8333, 0.4991, 0.5503], ["Ga", 0.9988, 0.8322, 0.5496], ["Ga", 0.0005, 0.3336, 0.5498], ["N", 0.0, 0.5, 0.5359], ["N", 0.1667, 0.8333, 0.5359], ["N", 0.0, 0.0, 0.5359], ["N", 0.1667, 0.3333, 0.5359], ["N", 0.3333, 0.6667, 0.5359], ["N", 0.3333, 0.1667, 0.5359], ["N", 0.5, 0.5, 0.5359], ["N", 0.6667, 0.8333, 0.5359], ["N", 0.5, 0.0, 0.5359], ["N", 0.6667, 0.3333, 0.5359], ["N", 0.8333, 0.6667, 0.5359], ["N", 0.8333, 0.1667, 0.5359], ["Ga", 0.0, 0.5, 0.4936], ["Ga", 0.1667, 0.8333, 0.4936], ["Ga", 0.0, 0.0, 0.4936], ["Ga", 0.1667, 0.3333, 0.4936], ["Ga", 0.3333, 0.6667, 0.4936], ["Ga", 0.3333, 0.1667, 0.4936], ["Ga", 0.5, 0.5, 0.4936], ["Ga", 0.6667, 0.8333, 0.4936], ["Ga", 0.5, 0.0, 0.4936], ["Ga", 0.6667, 0.3333, 0.4936], ["Ga", 0.8333, 0.6667, 0.4936], ["Ga", 0.8333, 0.1667, 0.4936], ["N", 0.1667, 0.6667, 0.4798], ["N", 0.3333, 1.0, 0.4798], ["N", 0.1667, 0.1667, 0.4798], ["N", 0.3333, 0.5, 0.4798], ["N", 0.5, 0.8333, 0.4798], ["N", 0.5, 0.3333, 0.4798], ["N", 0.6667, 0.6667, 0.4798], ["N", 0.8333, 1.0, 0.4798], ["N", 0.6667, 0.1667, 0.4798], ["N", 0.8333, 0.5, 0.4798], ["N", 0.0, 0.8333, 0.4798], ["N", 1.0, 0.3333, 0.4798], ["Ga", 0.1667, 0.6667, 0.4376], ["Ga", 0.3333, 1.0, 0.4376], ["Ga", 0.1667, 0.1667, 0.4376], ["Ga", 0.3333, 0.5, 0.4376], ["Ga", 0.5, 0.8333, 0.4376], ["Ga", 0.5, 0.3333, 0.4376], ["Ga", 0.6667, 0.6667, 0.4376], ["Ga", 0.8333, 1.0, 0.4376], ["Ga", 0.6667, 0.1667, 0.4376], ["Ga", 0.8333, 0.5, 0.4376], ["Ga", 0.0, 0.8333, 0.4376], ["Ga", 1.0, 0.3333, 0.4376], ["N", 0.0, 0.5, 0.4237], ["N", 0.1667, 0.8333, 0.4237], ["N", 0.0, 0.0, 0.4237], ["N", 0.1667, 0.3333, 0.4237], ["N", 0.3333, 0.6667, 0.4237], ["N", 0.3333, 0.1667, 0.4237], ["N", 0.5, 0.5, 0.4237], ["N", 0.6667, 0.8333, 0.4237], ["N", 0.5, 0.0, 0.4237], ["N", 0.6667, 0.3333, 0.4237], ["N", 0.8333, 0.6667, 0.4237], ["N", 0.8333, 0.1667, 0.4237], ["Ga", 0.0, 0.5, 0.3815], ["Ga", 0.1667, 0.8333, 0.3815], ["Ga", 0.0, 0.0, 0.3815], ["Ga", 0.1667, 0.3333, 0.3815], ["Ga", 0.3333, 0.6667, 0.3815], ["Ga", 0.3333, 0.1667, 0.3815], ["Ga", 0.5, 0.5, 0.3815], ["Ga", 0.6667, 0.8333, 0.3815], ["Ga", 0.5, 0.0, 0.3815], ["Ga", 0.6667, 0.3333, 0.3815], ["Ga", 0.8333, 0.6667, 0.3815], ["Ga", 0.8333, 0.1667, 0.3815], ["N", 0.1667, 0.6667, 0.3677], ["N", 0.3333, 1.0, 0.3677], ["N", 0.1667, 0.1667, 0.3677], ["N", 0.3333, 0.5, 0.3677], ["N", 0.5, 0.8333, 0.3677], ["N", 0.5, 0.3333, 0.3677], ["N", 0.6667, 0.6667, 0.3677], ["N", 0.8333, 1.0, 0.3677], ["N", 0.6667, 0.1667, 0.3677], ["N", 0.8333, 0.5, 0.3677], ["N", 0.0, 0.8333, 0.3677], ["N", 1.0, 0.3333, 0.3677], ["H", 0.3333, 1.0, 0.3456], ["H", 0.1667, 0.1667, 0.3456], ["H", 0.3333, 0.5, 0.3456], ["H", 0.5, 0.8333, 0.3456], ["H", 0.6667, 0.6667, 0.3456], ["H", 0.6667, 0.1667, 0.3456], ["H", 0.8333, 0.5, 0.3456], ["H", 0.0, 0.8333, 0.3456], ["H", 1.0, 0.3333, 0.3456], ["Ga", 0.0044, 0.5025, 0.0028], ["Ga", 0.1708, 0.8345, 0.9996], ["Ga", 0.0013, 0.003, 0.0003], ["Ga", 0.1707, 0.332, 0.0003], ["Ga", 0.3321, 0.6651, 0.9988], ["Ga", 0.3307, 0.1641, 0.0005], ["Ga", 0.5036, 0.5041, 0.9991], ["Ga", 0.6709, 0.834, 0.9984], ["Ga", 0.501, 0.0032, 0.9995], ["Ga", 0.6629, 0.3293, 0.0034], ["Ga", 0.832, 0.6658, 0.9988], ["Ga", 0.8321, 0.169, 0.0013], ["N", 0.1708, 0.6696, 0.0146], ["N", 0.3344, 0.9995, 0.0145], ["N", 0.1667, 0.1656, 0.0151], ["N", 0.3361, 0.5025, 0.0137], ["N", 0.5015, 0.8334, 0.0114], ["N", 0.4969, 0.3342, 0.0136], ["N", 0.67, 0.6691, 0.0138], ["N", 0.8333, 0.0012, 0.0139], ["N", 0.6654, 0.1647, 0.0156], ["N", 0.8335, 0.5007, 0.0143], ["N", 0.0007, 0.8326, 0.012], ["N", 0.0031, 0.3339, 0.0137], ["Ga", 0.1683, 0.6679, 0.0563], ["Ga", 0.3336, 1.0, 0.0561], ["Ga", 0.1667, 0.1665, 0.0564], ["Ga", 0.3339, 0.5006, 0.0556], ["Ga", 0.5003, 0.8333, 0.0549], ["Ga", 0.4985, 0.3336, 0.0559], ["Ga", 0.6672, 0.6672, 0.0557], ["Ga", 0.8331, 0.9997, 0.0558], ["Ga", 0.6661, 0.1656, 0.0569], ["Ga", 0.8334, 0.5009, 0.0563], ["Ga", 0.0001, 0.8331, 0.0552], ["Ga", 0.0007, 0.3329, 0.0561], ["N", 0.0, 0.5, 0.0699], ["N", 0.1667, 0.8333, 0.0699], ["N", 0.0, 0.0, 0.0699], ["N", 0.1667, 0.3333, 0.0699], ["N", 0.3333, 0.6667, 0.0699], ["N", 0.3333, 0.1667, 0.0699], ["N", 0.5, 0.5, 0.0699], ["N", 0.6667, 0.8333, 0.0699], ["N", 0.5, 0.0, 0.0699], ["N", 0.6667, 0.3333, 0.0699], ["N", 0.8333, 0.6667, 0.0699], ["N", 0.8333, 0.1667, 0.0699], ["Ga", 0.0, 0.5, 0.1122], ["Ga", 0.1667, 0.8333, 0.1122], ["Ga", 0.0, 0.0, 0.1122], ["Ga", 0.1667, 0.3333, 0.1122], ["Ga", 0.3333, 0.6667, 0.1122], ["Ga", 0.3333, 0.1667, 0.1122], ["Ga", 0.5, 0.5, 0.1122], ["Ga", 0.6667, 0.8333, 0.1122], ["Ga", 0.5, 0.0, 0.1122], ["Ga", 0.6667, 0.3333, 0.1122], ["Ga", 0.8333, 0.6667, 0.1122], ["Ga", 0.8333, 0.1667, 0.1122], ["N", 0.1667, 0.6667, 0.126], ["N", 0.3333, 1.0, 0.126], ["N", 0.1667, 0.1667, 0.126], ["N", 0.3333, 0.5, 0.126], ["N", 0.5, 0.8333, 0.126], ["N", 0.5, 0.3333, 0.126], ["N", 0.6667, 0.6667, 0.126], ["N", 0.8333, 1.0, 0.126], ["N", 0.6667, 0.1667, 0.126], ["N", 0.8333, 0.5, 0.126], ["N", 0.0, 0.8333, 0.126], ["N", 1.0, 0.3333, 0.126], ["Ga", 0.1667, 0.6667, 0.1682], ["Ga", 0.3333, 1.0, 0.1682], ["Ga", 0.1667, 0.1667, 0.1682], ["Ga", 0.3333, 0.5, 0.1682], ["Ga", 0.5, 0.8333, 0.1682], ["Ga", 0.5, 0.3333, 0.1682], ["Ga", 0.6667, 0.6667, 0.1682], ["Ga", 0.8333, 1.0, 0.1682], ["Ga", 0.6667, 0.1667, 0.1682], ["Ga", 0.8333, 0.5, 0.1682], ["Ga", 0.0, 0.8333, 0.1682], ["Ga", 1.0, 0.3333, 0.1682], ["N", 0.0, 0.5, 0.182], ["N", 0.1667, 0.8333, 0.182], ["N", 0.0, 0.0, 0.182], ["N", 0.1667, 0.3333, 0.182], ["N", 0.3333, 0.6667, 0.182], ["N", 0.3333, 0.1667, 0.182], ["N", 0.5, 0.5, 0.182], ["N", 0.6667, 0.8333, 0.182], ["N", 0.5, 0.0, 0.182], ["N", 0.6667, 0.3333, 0.182], ["N", 0.8333, 0.6667, 0.182], ["N", 0.8333, 0.1667, 0.182], ["Ga", 0.0, 0.5, 0.2243], ["Ga", 0.1667, 0.8333, 0.2243], ["Ga", 0.0, 0.0, 0.2243], ["Ga", 0.1667, 0.3333, 0.2243], ["Ga", 0.3333, 0.6667, 0.2243], ["Ga", 0.3333, 0.1667, 0.2243], ["Ga", 0.5, 0.5, 0.2243], ["Ga", 0.6667, 0.8333, 0.2243], ["Ga", 0.5, 0.0, 0.2243], ["Ga", 0.6667, 0.3333, 0.2243], ["Ga", 0.8333, 0.6667, 0.2243], ["Ga", 0.8333, 0.1667, 0.2243], ["N", 0.1667, 0.6667, 0.2381], ["N", 0.3333, 1.0, 0.2381], ["N", 0.1667, 0.1667, 0.2381], ["N", 0.3333, 0.5, 0.2381], ["N", 0.5, 0.8333, 0.2381], ["N", 0.5, 0.3333, 0.2381], ["N", 0.6667, 0.6667, 0.2381], ["N", 0.8333, 1.0, 0.2381], ["N", 0.6667, 0.1667, 0.2381], ["N", 0.8333, 0.5, 0.2381], ["N", 0.0, 0.8333, 0.2381], ["N", 1.0, 0.3333, 0.2381], ["H", 0.3333, 1.0, 0.2601], ["H", 0.1667, 0.1667, 0.2601], ["H", 0.3333, 0.5, 0.2601], ["H", 0.5, 0.8333, 0.2601], ["H", 0.6667, 0.6667, 0.2601], ["H", 0.6667, 0.1667, 0.2601], ["H", 0.8333, 0.5, 0.2601], ["H", 0.0, 0.8333, 0.2601], ["H", 1.0, 0.3333, 0.2601], ["Zr", 0.1724, 0.0081, 0.6703], ["O", 0.6823, 0.0042, 0.7507], ["O", 0.8953, 0.5189, 0.8546], ["O", 0.4439, 0.7076, 0.7404], ["Zr", 0.6505, 0.1342, 0.6696], ["O", 0.9631, 0.8701, 0.7644], ["O", 0.0951, 0.3371, 0.7896], ["O", 0.8085, 0.1653, 0.9618], ["O", 0.3023, 0.3018, 0.9135], ["O", 0.3001, 0.1281, 0.9616], ["Zr", 0.341, 0.4948, 0.9342], ["Ga", 0.3065, 0.337, 0.6709], ["O", 0.5596, 0.0435, 0.8544], ["O", 0.5372, 0.1136, 0.8008], ["Ga", 0.1589, 0.6604, 0.9416], ["O", 0.5402, 0.3252, 0.8551], ["Ga", 0.0704, 0.559, 0.8381], ["O", 0.1923, 0.3742, 0.6447], ["Ga", 0.6684, 0.9088, 0.7151], ["O", 0.7585, 0.6047, 0.8914], ["O", 0.1318, 0.825, 0.6457], ["O", 0.2066, 0.7467, 0.8484], ["O", 0.3565, 0.8862, 0.9083], ["Ga", 0.9932, 0.65, 0.6607], ["O", 0.6756, 0.8255, 0.7862], ["Ga", 0.3347, 0.998, 0.9407], ["O", 0.722, 0.7932, 0.8477], ["O", 0.0093, 0.9113, 0.7001], ["O", 0.316, 0.2546, 0.8021], ["O", 0.0056, 0.5277, 0.9632], ["Ga", 0.8347, 0.989, 0.6558], ["O", 0.9602, 0.6263, 0.6993], ["Ga", 0.2839, 0.9622, 0.7356], ["O", 0.0445, 0.5739, 0.7984], ["Zr", 0.889, 0.9392, 0.8684], ["Ga", 0.0116, 0.4272, 0.7733], ["O", 0.8284, 0.2438, 0.8223], ["O", 0.2307, 0.6847, 0.6906], ["O", 0.2931, 0.4802, 0.6928], ["Ga", 0.3076, 0.53, 0.7314], ["O", 0.2227, 0.9069, 0.7985], ["O", 0.6573, 0.2001, 0.7091], ["O", 0.3088, 0.3778, 0.7483], ["Ga", 0.8305, 0.4815, 0.95], ["O", 0.8166, 0.3896, 0.9164], ["O", 0.8667, 0.6043, 0.7582], ["Zr", 0.6587, 0.2379, 0.8315], ["O", 0.203, 0.3262, 0.9618], ["O", 0.5708, 0.3206, 0.7528], ["O", 0.0379, 0.5199, 0.6464], ["Ga", 0.5197, 0.8399, 0.7684], ["O", 0.9767, 0.073, 0.8008], ["Ga", 0.1109, 0.6461, 0.7205], ["O", 0.2994, 0.6349, 0.9584], ["O", 0.4544, 0.804, 0.8085], ["Zr", 0.8401, 0.0307, 0.9363], ["O", 0.4532, 0.3363, 0.695], ["Zr", 0.8758, 0.7369, 0.7253], ["Zr", 0.1635, 0.1974, 0.7747], ["Ga", 0.586, 0.7449, 0.8197], ["O", 0.695, 0.4291, 0.8111], ["O", 0.7069, 0.8417, 0.9588], ["O", 0.5417, 0.5584, 0.8269], ["O", 0.3028, 0.9621, 0.6944], ["Zr", 0.3791, 0.2037, 0.8857], ["O", 0.7636, 0.8339, 0.7314], ["Ga", 0.5294, 0.0153, 0.893], ["O", 0.9766, 0.1416, 0.8571], ["O", 0.7924, 0.8727, 0.9067], ["O", 0.8882, 0.7165, 0.8184], ["O", 0.8111, 0.635, 0.9579], ["Ga", 0.1693, 0.159, 0.9403], ["O", 0.8329, 0.0443, 0.6933], ["Ga", 0.8891, 0.5418, 0.8934], ["O", 0.0002, 0.0034, 0.6437], ["Zr", 0.1794, 0.8558, 0.8824], ["O", 0.6878, 0.8299, 0.6442], ["O", 0.5541, 0.9264, 0.6893], ["O", 0.6614, 0.3117, 0.649], ["Zr", 0.6798, 0.6788, 0.9282], ["O", 0.5023, 0.0374, 0.9603], ["O", 0.1309, 0.7888, 0.7436], ["Ga", 0.6612, 0.185, 0.9397], ["O", 0.022, 0.1458, 0.9118], ["Ga", 0.9837, 0.2283, 0.8217], ["O", 0.2234, 0.03, 0.9109], ["O", 0.1862, 0.4745, 0.9077], ["Ga", 0.3744, 0.8466, 0.673], ["O", 0.3067, 0.1746, 0.6457], ["O", 0.5055, 0.6134, 0.9083], ["O", 0.0674, 0.672, 0.9083], ["Ga", 0.8518, 0.9535, 0.77], ["O", 0.2715, 0.1196, 0.7446], ["O", 0.4926, 0.4796, 0.6465], ["Zr", 0.6347, 0.4712, 0.6717], ["O", 0.2914, 0.3038, 0.86], ["O", 0.3175, 0.0298, 0.8578], ["Ga", 0.2143, 0.5399, 0.6638], ["Ga", 0.7343, 0.4415, 0.7727], ["O", 0.1242, 0.5091, 0.7404], ["O", 0.805, 0.1391, 0.6436], ["Ga", 0.4222, 0.3674, 0.8301], ["Zr", 0.6238, 0.1563, 0.7512], ["O", 0.9864, 0.1157, 0.7465], ["O", 0.0102, 0.8622, 0.8702], ["O", 0.6901, 0.0653, 0.9135], ["O", 0.3461, 0.701, 0.6441], ["O", 0.0015, 0.0307, 0.961], ["Zr", 0.136, 0.3137, 0.8817], ["O", 0.7035, 0.5931, 0.7043], ["O", 0.5185, 0.5393, 0.96], ["O", 0.4392, 0.969, 0.7515], ["O", 0.1637, 0.175, 0.6901], ["O", 0.4749, 0.0035, 0.6456], ["Ga", 0.0, 0.0744, 0.7101], ["Zr", 0.0287, 0.7596, 0.7874], ["Zr", 0.7412, 0.5904, 0.8434], ["O", 0.0942, 0.4109, 0.8478], ["O", 0.2005, 0.83, 0.9599], ["O", 0.674, 0.3288, 0.9638], ["Zr", 0.3747, 0.9344, 0.8234], ["Ga", 0.4133, 0.3006, 0.7337], ["O", 0.8215, 0.6178, 0.6458], ["O", 0.8182, 0.3284, 0.7653], ["O", 0.5179, 0.1713, 0.91]]}, "definitions": "The barrier for holes is the channel's valence edge less the insulator's, and that for electrons is the insulator's conduction edge less the channel's. By our own rule, the glass's valence edge passes over one filled level for every 20 anions, which in oxides usually puts it 0.2 to 0.7 eV under the highest, and with nitrogen can put it further. Its conduction edge passes over up to as many empty levels that are spread over fewer than ten atoms.", "run_times": ["r²SCAN and HSE06 on the channel's crystal (4 atoms): 11 s on 16 vCPUs (Intel Xeon).", "melt, quench and vibrations of the glass with PET-MAD, 6 runs (108 atoms): 845 to 2,530 s each on 4 vCPUs (AMD EPYC, Intel Xeon).", "r²SCAN relaxation of the glass in the DFT code, 6 runs (108 atoms): 100 to 278 s each on 16 vCPUs (AMD EPYC, Intel Xeon).", "levels of the glass in the DFT code, once with HSE06 and twice with dielectric-dependent PBE0, 6 runs (108 atoms): 224 to 487 s each on 16 vCPUs (AMD EPYC, Intel Xeon).", "melt and quench of the insulator on the channel with PET-MAD, 10 runs (293 atoms): 743 to 3,236 s each on 16 vCPUs (AMD EPYC, Intel Xeon).", "r²SCAN relaxation of the stack in the DFT code, 10 runs (383 atoms): 371 to 941 s each on 16 vCPUs (AMD EPYC, Intel Xeon)."]}